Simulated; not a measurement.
{"molecule": "MoCpBr", "what": "The cross section and rate for the ionisation of bromo(cyclopentadienyl)molybdenum by electrons, with its polarisability, in the gas", "formula": "C5H5BrMo", "ligands": {"Cp": "cyclopentadienyl"}, "about": "Each species is calculated as one molecule in vacuum, in its lowest form found. Molecules are chosen to fill series, and some have never been made.", "series": ["The ions of MCpBr, in the gas", "The ions of MoBrX, in the gas", "The ions of MoCpX, in the gas", "The ions of MoCpₙBr, in the gas", "The ions of MoCp₂₋ₙBrₙ, in the gas", "The ions of MoCpBrₙ, in the gas"], "method": {"structure": "The lowest form found of the neutral, a triplet, from starts that the learned potential OrbMol-v2 proposed. It was relaxed in ωB97X-D3(BJ), in PySCF.", "cross_section": "The binary-encounter-Bethe (BEB) model of Kim and Rudd (Phys. Rev. A 50, 3954), a formula with no fitted constant, on the binding and kinetic energies of Hartree–Fock orbitals from PySCF 2.15.1. Those are in def2-TZVP. The level with the largest share (99%) of the orbital that ωB97X-D3(BJ)'s ion lacks is moved to ωB97M-V's vertical ionisation energy, as is any that lies above that, and the others keep Hartree–Fock's energies, which are often too deep. The rates depend strongly on those levels, so they're rougher than the peak. It's the total over all the ions that a collision gives, but leaves out excitation followed by autoionisation. Orbitals of like energies are listed together. Atoms beyond Ne have that basis uncontracted, and SBKJC core potentials, after Huo and Kim (Chem. Phys. Lett. 319, 576). Ionisation from those cores is left out.", "on_G₀W₀'s_levels": "The same sum, on ωB97X-D3(BJ)'s orbitals in that basis, with their binding energies from PySCF's G₀W₀ (density-fitted, by analytic continuation), and with no level moved. Each estimates a band of the photoelectron spectrum, without spin–orbit coupling, though beyond about 20 eV a real band often breaks up into satellites. Levels that DFT puts deeper than 40 eV only keep DFT's energies, and are marked so. A level's make-up is Löwdin's, in the free atoms' orbitals. Each spin has levels of its own, which only roughly stand for the ion's multiplets.", "dipole_and_polarisability": "ωB97M-V without its VV10 term, in PySCF, with all electrons in x2c-TZVPPall and diffuse functions. The polarisability is the electronic part alone, from the dipole in small static fields."}, "checks_against_measurements": ["On 1 measured peak cross section of a transition metal's compound, BEB on Hartree–Fock's levels is off by 0.30 Å² (2.0%), but that is too few to judge. BEB on G₀W₀'s levels is off by 9.7%.", "The rates, and the cross sections away from the peak, aren't checked.", "On 23 measured first photoelectron bands of transition metals' compounds (mostly closed shells), G₀W₀ is off by a mean of 0.25 eV (2.6%) and at most 0.7 eV, which passes the limit of 5% that was set beforehand. Their deeper levels aren't checked.", "On 16 measured polarisabilities (of hydrides, halides, three metallocenes and OsO4), ωB97M-V is off by a mean of 0.31 Å³ (3.6%), which passes the limit of 6% that was set beforehand, as do its trends. It had no case like this one, so this counts as unchecked."], "vertical_ionisation_energy_eV": {"ωB97M-V": 6.78, "PBE0-D3(BJ)": 6.63, "r²SCAN-D4": 6.61, "B2GP-PLYP-D3(BJ)": 6.74, "CCSD(T)": 6.77}, "Hartree–Fock_orbitals_[binding_eV,kinetic_eV,electrons]": [[7.6, 46.4, 1, "moved to the ionisation energy"], [9.1, 38.4, 1], [9.1, 48.2, 1], [9.8, 49.5, 1], [10.2, 28.1, 4], [10.9, 21.1, 2], [11.1, 23.8, 2], [11.7, 21.6, 1], [12.4, 29.4, 1], [15.0, 27.4, 2], [15.0, 36.6, 4], [16.0, 33.8, 4], [20.1, 26.4, 2], [20.9, 35.8, 4], [26.7, 14.2, 2], [27.0, 41.4, 4], [32.5, 39.5, 2], [48.4, 49.9, 3], [51.8, 49.3, 3], [80.0, 32.9, 1], [82.6, 32.5, 1], [306.4, 435.9, 10]], "BEB_cross_section_Å²": {"8 eV": 0.156, "10 eV": 0.544, "12 eV": 1.93, "15 eV": 4.52, "20 eV": 8.81, "30 eV": 14.6, "50 eV": 19.0, "70 eV": 19.7, "100 eV": 19.0, "200 eV": 14.9, "500 eV": 8.64, "1000 eV": 5.22}, "its_peak": {"eV": 70, "Å²": 19.7}, "BEB_rate_coefficient_for_Maxwellian_electrons_m³_per_s": {"kT = 2 eV": {"value": 1.1e-15, "with_the_methods'_highest_and_lowest_ionisation_energies": [1.1e-15, 1.1e-15]}, "kT = 3 eV": {"value": 6.5e-15, "with_the_methods'_highest_and_lowest_ionisation_energies": [6.5e-15, 6.7e-15]}, "kT = 5 eV": {"value": 3.5e-14, "with_the_methods'_highest_and_lowest_ionisation_energies": [3.5e-14, 3.5e-14]}, "kT = 10 eV": {"value": 1.6e-13, "with_the_methods'_highest_and_lowest_ionisation_energies": [1.6e-13, 1.6e-13]}}, "on_G₀W₀'s_levels": {"G₀W₀_levels_[binding_eV,kinetic_eV,electrons,make-up]": [[6.6, 46.0, 1, "84% Mo 4d"], [7.4, 47.5, 1, "87% Mo 4d"], [7.5, 40.1, 1, "60% Mo 4d"], [7.7, 49.9, 1, "91% Mo 4d"], [9.9, 24.8, 4, "55% Br 4p, 41% C 2p"], [10.5, 27.0, 2, "44% Br 4p, 36% C 2p"], [10.7, 29.2, 2, "40% C 2p, 34% Br 4p"], [11.0, 22.7, 1, "82% Br 4p"], [11.3, 25.8, 1, "70% Br 4p"], [13.8, 28.9, 2, "81% C 2p"], [13.8, 37.1, 4, "77% C 2p"], [14.6, 34.0, 4, "70% C 2p, 24% H 1s"], [18.2, 26.8, 2, "54% C 2p, 29% H 1s"], [18.6, 36.7, 4, "48% C 2p, 26% C 2s"], [22.9, 14.4, 2, "92% Br 4s"], [23.2, 42.4, 4, "54% C 2s, 28% C 2p"], [27.5, 40.0, 2, "60% C 2s, 23% C 2p"], [43.7, 50.4, 2, "99% Mo 4p", "DFT's"], [45.1, 49.5, 3, "98% Mo 4p", "DFT's"], [46.2, 49.2, 1, "96% Mo 4p", "DFT's"], [71.9, 33.0, 2, "96% Mo 4s", "DFT's"], [280.4, 435.4, 10, "99% C 1s", "DFT's"]], "BEB_cross_section_Å²": {"8 eV": 0.333, "10 eV": 1.27, "12 eV": 3.15, "15 eV": 6.31, "20 eV": 11.3, "30 eV": 17.7, "50 eV": 22.3, "70 eV": 22.9, "100 eV": 21.8, "200 eV": 16.9, "500 eV": 9.72, "1000 eV": 5.85}, "its_peak": {"eV": 66, "Å²": 22.9}, "BEB_rate_coefficient_for_Maxwellian_electrons_m³_per_s": {"kT = 2 eV": 1.8e-15, "kT = 3 eV": 9.7e-15, "kT = 5 eV": 4.7e-14, "kT = 10 eV": 1.9e-13}, "agreement": "Its first level, at 6.55 eV, is 3% below ωB97M-V's vertical ionisation energy. Its peak is 16% above that on Hartree–Fock's levels, and its rate at kT = 3 eV is 49% above theirs."}, "in_ωB97M-V": {"dipole_moment_D": 3.53, "mean_polarisability_Å³": 16.5}, "atoms_in_ωB97X-D3(BJ)_Å": "Mo 0.000 0.000 0.000; C 1.011 -1.595 -1.308; C 1.760 -0.399 -1.350; C 0.918 0.645 -1.855; C -0.377 0.062 -2.122; C -0.300 -1.329 -1.770; H 1.357 -2.538 -0.910; H 2.784 -0.286 -1.025; H 1.219 1.661 -2.059; H -1.221 0.559 -2.575; H -1.102 -2.048 -1.838; Br -0.890 0.882 2.090", "run_times": ["ωB97X-D3(BJ) relaxations of a neutral species, with its vibrations, and its single points in four functionals and with spin–orbit coupling, and its ions at that structure, its Hartree–Fock orbitals and its dipole in small fields, in PySCF (12 atoms): 2,946 s on 8 vCPUs (AMD EPYC).", "ωB97X-D3(BJ) single points of a neutral and its cation, with the neutral's Hartree–Fock orbitals and G0W0 levels, in PySCF (12 atoms): 153 s on 8 vCPUs (AMD EPYC)."]}